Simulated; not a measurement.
{"formula": "Ti4Nb4Ir", "space_group": "I4/mmm", "property": "plasma frequency and Fermi velocity", "method": {"name": "r²SCAN", "program": "The DFT code and BoltzTraP2 26.3.1", "known_error": "In our tests on 28 metals, its plasma frequencies missed the measured ones by 13% in the median and were mostly too high, most of all in the magnets Fe and FeSn, at 1.7 and 2.6 times the measured."}, "notes": ["BoltzTraP2 interpolated the bands from 357 irreducible k-points. The sums over the Fermi surface are at 300 K, without spin–orbit coupling. The plasma frequency is Drude's, unscreened. All electrons are taken to have one mean free path λ, which isn't calculated. Correlations that make electrons heavier are left out."], "structure": {"cell": {"a": 9.758, "c": 3.184}, "sites": [["Ti", "8h", 0.3414, 0.3414, 0], ["Nb", "8i", 0.3341, 0, 0], ["Ir", "2a", 0, 0, 0]], "relaxed_in": "r²SCAN", "starting_structure": "a calculated one from the Alexandria database"}, "values": {"plasma_frequency_eV": 3.77, "rms_fermi_velocity_1e5_m_per_s": 2.6, "resistivity_times_mean_free_path_1e-16_ohm_m2": 9.76, "lowest_plasma_frequency_eV": 2.88, "highest_plasma_frequency_eV": 5.09, "resistivity_times_mean_free_path_along_best_axis_1e-16_ohm_m2": 5.54, "resistivity_times_mean_free_path_along_worst_axis_1e-16_ohm_m2": 15.8}, "ground_state": {"method": "r²SCAN", "program": "dft", "energy_above_hull_meV_per_atom": 41, "magnetic_order": "none"}, "notes_on_the_results": {"notes": ["The plasma frequency is 2.88 eV in the ab plane and 5.09 along c, with a root mean square of 3.77. On their own k-mesh, these sums have 1.35 states per eV and atom at the Fermi level.", "The resistivity times λ is 15.8 × 10⁻¹⁶ Ω m² in the ab plane and 5.54 along c, with a harmonic mean of 9.76."]}, "run_times": {"this_property": ["r²SCAN single point with band energies (9 atoms, 375 k-points, bands at 78 k-points): 21 s on 4 vCPUs (AMD EPYC).", "r²SCAN single point with band energies, 4 runs (9 atoms, 375 k-points): from 10 s (bands at 159 k-points) to 12 s (bands at 320 k-points) on 16 vCPUs (AMD EPYC), summing to 44 s.", "BoltzTraP2, band interpolation and Boltzmann transport, 3 runs (9 atoms, 11 bands): from 3 s (159 irreducible k-points) to 4 s (357 irreducible k-points) on 4 vCPUs (AMD EPYC), summing to 11 s.", "Together these used 14 vCPU-minutes."]}}